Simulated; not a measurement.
{"property": "core-level binding energies and their shifts (XPS)", "surface": "amorphous HfO₂ with 6.7 F per nm²", "species": "SiH3(NSi2H6) (trisilylamine), adsorbed whole. Its N is bonded to 1 Hf of the surface.", "structure_from": "r²SCAN+rVV10 in our DFT code relaxed it, after a search with a learned potential. It's the lowest structure found in which the adsorbate stays whole, and its reactions, which may lead lower, weren't searched for. In that functional it lies at -1.08 eV from the clean slab and the free adsorbate.", "series": ["Core levels after adsorption of the monoaminosilanes on amorphous HfO₂ with 6.7 F per nm², changing the amino group"], "slab": "The slab was cut from a glass that the learned potential PET-MAD-S 1.6 quenched from the melt, and that r²SCAN+rVV10 relaxed to zero stress. Its lower part is held, and carries three split water molecules. That potential placed the water, and annealed the slab, and r²SCAN+rVV10 then chose among several forms. The top's F atoms took the places of the hydroxyls from four split water molecules. Here its cell has 55 O, 28 Hf, 8 F, 15 H, 3 Si and N in all, on 1.19 nm², which makes 0.84 of the added species per nm². This is one patch of 1.2 nm² of one glass, whose sites differ from each other and from other patches'. The clean face is metastable, as a rearranged form of a slab of 97 atoms lies about 0.3 eV lower in r²SCAN+rVV10.", "definition": "A binding energy is the energy that takes one electron out of that atom's core shell, with the other electrons relaxed and the nuclei held, as in the main line of an X-ray photoelectron spectrum (XPS). It counts from the clean face's vacuum level, with the substrate's own lines held where they are on the clean face, as spectra are aligned in practice. A measured spectrum counts from the sample's Fermi level, and so lies several eV lower, so it's the distances between the lines here, the substrate's included, that compare with one. A shift is this line less the other, so that a positive one is a higher binding energy. Its initial-state part is the change in the depth of the shell's Kohn–Sham level without a hole, and its final-state part is the rest, which is negative where the hole is better screened. Satellites, multiplets and vibrations are left out.", "method": "Plane-wave PAW DFT in VASP 6.6.1, in r²SCAN, HSE06 and PBEsol, all on that one structure, with a cutoff of 450 eV, real-space projectors, Gaussian smearing of 0.05 eV, the Γ point, and the Coulomb kernel cut off across the vacuum. The PAW files are O, Hf_sv_GW, F, H, Si_GW and N_GW. Each energy is the difference of two self-consistent total energies, with and without the hole (ΔSCF). The hole is spherical and has no spin, and the rest of the core is frozen. The runs have no spin. The electron leaves the slab. Our own classical correction turns the thin slab, with a hole in every cell, into a thick solid with one hole. It treats the hole as a charge in a layered dielectric (after Komsa and Pasquarello, Phys. Rev. Lett. 110, 095505, 2013), whose permittivity is the slab's own answer to a field in r²SCAN. With a hole the bands' fillings are held, with few or no empty bands, so VASP's warnings of too few bands and of their order are expected. The energy is minimised until a step gains under 3 meV, or for at most 16 steps (twice, if those still gain over 30), in PBEsol from the ground state's orbitals, and then in each other functional from the last one's. That aims at the state which grows out of the ground state, though where the hole pulls an empty level down, electrons can drift into it. Charges are Bader's, from critic2, and count the hole's own. They're only a rough guide to a shift, since a hole makes its atom's basin swell, and the border between two atoms of one element moves easily. So a species' gain of Bader electrons overstates what the hole draws from the slab, most of all where its atom is bonded to the surface. A bond here is a distance within about 0.4 Å of the sum of two covalent radii.", "scale": "The calculation gives only differences, so each functional is made to match one measured line of each element, which no shift depends on: Si 2p3/2 at 107.1 eV in SiH4 gas (our estimate from the 107.3 eV that Ozaki et al., 2016 give for Si 2p, which we take for the doublet's centre); N 1s at 405.52 eV in NH3 gas (as given by Jana and Herbert, 2023); Hf 4f7/2 at 14.2 eV from the Fermi level in hafnium (as given by the X-Ray Data Booklet), with HSE06 made to match r²SCAN on HfCl4 gas instead; O 1s at 539.9 eV in H2O gas (as given by Ozaki et al., 2016). ", "known_errors": "Our lab check was on OH, water and small molecules on oxides, half of them on TiO₂. r²SCAN missed 14 measured shifts between two lines of one element in one sample by 0.30 eV on average, or 11% of their mean size (HSE06 by 0.31 eV and PBEsol by 0.29 eV), and by 1.1 at most, and had the right sign in 14 of the 14 of 0.2 eV or more. It missed 4 distances between lines of unlike elements by 0.34 eV on average, or 0.16% (HSE06 by 0.26 eV and PBEsol by 0.53 eV), and by 0.5 at most. That met our own marks. It had no case like this one, with such a species on this sort of substrate, so these values' errors may be larger. A transition metal's own line in a compound is less sure: r²SCAN missed 6 measured shifts of Ti, Cr, Fe and Co between gases by 0.45 eV on average, or 18% (HSE06 by 0.30 eV). The scale of Hf is set in a metallic crystal, and carries over to other materials less well. On such scales r²SCAN's binding energies of gases were off from measurements by -0.1 to +0.1 eV for Sn, -1.2 to -0.3 eV for Ti, -1.1 to -0.3 eV for Cr, +0.3 to +0.4 eV for Fe and +0.2 to +0.9 eV for Co (at most 0.3%), and no other element was tested. A distance between such a line and another element's has that error too, and shifts between like compounds should be surer. On the molecules by which we chose the PAW files, r²SCAN's shifts differed on average from those of all-electron PySCF, whose whole core relaxes, by 0.18 eV for Si (7%; 6 molecules; 0.11 eV in the final-state part alone), 0.04 eV for N (1%; 8 molecules; 0.02 eV in the final-state part alone), 0.04 eV for Hf (2%; 3 molecules; 0.25 eV in the final-state part alone) and 0.03 eV for O (2%; 8 molecules; 0.05 eV in the final-state part alone). In tests on a few insulators and semiconductors, a line moved by 0.03 eV on average and 0.16 at most with the holes twice as far apart, at the same coverage (21 holes, in PBEsol); by 0.03 eV on average and 0.10 at most with a thicker slab (9 holes, in PBEsol); by 0.01 eV on average and 0.08 at most with a finer k-mesh (15 holes, in PBEsol); by 0.03 eV on average and 0.13 at most with a cutoff of 600 eV and exact projectors (9 holes, in r²SCAN). Between our thin slabs of one compound, the distance of the substrate's own lines from each other varies by up to about 0.4 eV (0.7 in SrTiO₃). No shift of a surface species from a free molecule was checked against measurements, and such a one also has the error of the face's vacuum level. The lines are for this coverage, and include the field of the species in the other cells. In three PBEsol tests outside metals, a quarter of the coverage moved a line by 0.14 to 0.37 eV, or 14 to 27% of the species' change to the vacuum level. A line also depends on its structure: bonds 0.02 Å shorter moved one molecule's Hf 4f by 0.22 eV.", "substrate": {"about": "Its own lines are of a hole on one atom near the clean slab's middle, which is only 7 Å under its outermost atoms, moved by their initial-state shifts to the mean of that element's atoms there.", "binding_energy_eV": {"Hf 4f7/2": {"r²SCAN": 21.88, "HSE06": 21.89, "PBEsol": 21.55}, "O 1s": {"r²SCAN": 535.63, "HSE06": 535.63, "PBEsol": 535.78}}, "standard_deviation_of_those_atoms'_levels_in_r²SCAN_eV": {"Hf": 0.26, "O": 0.31}, "electronic_permittivity_in_the_slab's_middle_in_r²SCAN": 4.3, "change_of_the_vacuum_level_from_the_clean_face's_in_r²SCAN_eV": -0.58}, "lines": [{"line": "Si 2p3/2", "atom": "Si1", "which_is": "Si in SiH3(NSi2H6), bonded to 3 H and N", "atoms_like_it_with_itself": 3, "bond_lengths_ang": {"H": [1.48, 1.48, 1.49], "N": [1.79]}, "height_over_the_clean_face's_outermost_heavy_atom_ang": -0.4, "binding_energy_eV": {"r²SCAN": 107.43, "HSE06": 107.48, "PBEsol": 107.29}, "shifts": [{"from": "free SiH3(NSi2H6)'s Si bonded to 3 H and N", "eV": {"r²SCAN": 0.27, "HSE06": 0.33, "PBEsol": 0.18}, "initial-state_part_in_r²SCAN_eV": 1.42, "final-state_part_in_r²SCAN_eV": -1.15}], "in_r²SCAN": {"bader_charge_without_and_with_the_hole_e": [2.72, 1.94], "species'_gain_of_bader_electrons_with_the_hole": 0.13, "range_of_the_like_atoms'_initial-state_shifts_from_this_one_eV": [-0.05, 0.23], "correction_for_the_hole's_images_already_included_eV": 2.83}}, {"line": "N 1s", "atom": "N2", "which_is": "N in SiH3(NSi2H6), bonded to 3 Si, and to Hf of the surface", "atoms_like_it_with_itself": 1, "bond_lengths_ang": {"Si": [1.78, 1.78, 1.79], "surface Hf": [2.54]}, "height_over_the_clean_face's_outermost_heavy_atom_ang": -1.0, "binding_energy_eV": {"r²SCAN": 404.51, "HSE06": 404.6, "PBEsol": 404.54}, "shifts": [{"from": "free SiH3(NSi2H6)'s N bonded to 3 Si", "eV": {"r²SCAN": 0.64, "HSE06": 0.72, "PBEsol": 0.53}, "initial-state_part_in_r²SCAN_eV": 1.94, "final-state_part_in_r²SCAN_eV": -1.3}], "in_r²SCAN": {"bader_charge_without_and_with_the_hole_e": [-2.29, -1.74], "species'_gain_of_bader_electrons_with_the_hole": 0.15, "correction_for_the_hole's_images_already_included_eV": 2.78}}, {"line": "Hf 4f7/2", "atom": "Hf3", "which_is": "surface Hf bonded to 5 O and F, and to N of the species", "atoms_like_it_with_itself": 1, "bond_lengths_ang": {"O": [1.98, 2.06, 2.11, 2.17, 2.44], "F": [2.07], "species N": [2.54]}, "height_over_the_clean_face's_outermost_heavy_atom_ang": -3.4, "binding_energy_eV": {"r²SCAN": 22.39, "HSE06": 22.39, "PBEsol": 22.01}, "shifts": [{"from": "the substrate's own line", "eV": {"r²SCAN": 0.51, "HSE06": 0.51, "PBEsol": 0.45}, "initial-state_part_in_r²SCAN_eV": 0.47, "final-state_part_in_r²SCAN_eV": 0.04}], "in_r²SCAN": {"bader_charge_without_and_with_the_hole_e": [2.64, 2.78], "correction_for_the_hole's_images_already_included_eV": 2.44}}], "agreement_of_the_functionals": {"shifts_whose_sign_they_agree_on": 3, "shifts_whose_sign_they_disagree_on": 0, "their_mean_span": "0.13 eV, or 27% of the shifts' mean size"}, "clean_face's_top_atoms'_binding_energies_in_r²SCAN_eV": ["Hf bonded to 5 O and F, 3.2 Å deep: 22.53", "Hf bonded to 6 O and F, 3.5 Å deep: 22.35", "Hf bonded to 5 F and O, 1.8 Å deep: 23.44", "Hf bonded to 3 O and 4 F, 2.7 Å deep: 22.87", "Hf bonded to 4 O and 2 F, 3.4 Å deep: 22.77"], "structure": {"about": "In Å, with z along the outward normal. The atoms with lines are numbered, and the rest of the species and the slab's nearest atoms follow.", "cell_ang": [[11.045, 0.0, 0.0], [-0.301, 10.819, 0.0], [0.0, 0.0, 24.0]], "atoms": ["Si1 0.00 0.00 0.00", "N2 -1.12 1.27 -0.58", "Hf3 -1.72 0.61 -2.96", "Si -2.59 1.28 0.43", "H -2.97 -0.09 0.81", "H -3.72 2.04 -0.18", "H -2.26 2.07 1.65", "Si -0.31 2.86 -0.51", "H -1.32 3.90 -0.76", "H 0.32 3.02 0.83", "H 0.77 2.88 -1.53", "H 1.39 0.39 -0.32", "H -0.18 -0.08 1.47", "H -0.40 -1.30 -0.58", "O -2.53 0.03 -4.66", "O -0.72 2.16 -3.87", "F -3.33 0.18 -1.73", "O 0.32 0.08 -2.87", "O -3.07 2.30 -3.10", "Hf -4.90 2.00 -2.28", "F -4.33 3.99 -1.47", "O -1.34 -1.77 -3.28", "F -2.74 6.02 -1.26", "O 1.48 3.54 -3.99", "O -1.22 5.12 -3.45", "Hf 1.21 1.45 -4.22", "O 2.36 5.40 -2.36", "O 3.05 1.57 -3.17", "O 0.27 -3.62 -2.58", "Hf 0.90 -1.83 -3.45", "Hf 3.44 3.69 -3.08", "F -6.18 0.40 -1.57", "O 2.76 -1.82 -2.33", "F 4.39 3.03 -1.33", "Hf 0.77 5.51 -3.62", "Hf -2.14 3.56 -4.59", "Hf -1.84 -1.71 -5.46", "O -5.14 0.58 -3.69"]}, "run_times": ["the ground state of a slab in VASP, in PBEsol and then r²SCAN and then HSE06, with its answer to a field (110 atoms): 1,815 s on 16 vCPUs (Intel Xeon).", "a core hole of a slab in VASP, in PBEsol and then r²SCAN and then HSE06, 3 runs (110 atoms): 1,108 to 1,743 s each on 16 vCPUs (AMD EPYC, Intel Xeon)."]}